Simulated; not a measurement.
{"formula": "ScRh5In4", "space_group": "P4/mmm", "property": "orbital make-up of the electronic states", "method": {"name": "r²SCAN, with Löwdin's projections of the states", "program": "our DFT code", "known_error": "In our tests on 61 crystals, our DFT code and VASP agreed within 0.05 eV on a centre and 1 point on a share nine times in ten, but another choice of orbitals often changes a share by 10 to 60% of itself, and typically moves a centre by 0.1 eV, or by 0.3 for an early metal's d and 0.7 for a metal's p."}, "notes": ["Our DFT code projects the states on free atoms' orbitals, made orthogonal by Löwdin's method, and our own script averages over energy, so counts and shares are approximate.", "A shell's centre is the mean energy of the middle 80% of its filled states, over all its element's atoms, and its marks are the means around their 10% and 90% points. Its count includes its share of the bonds, so a formally empty shell has one too.", "Energies are from the Fermi level, and states are counted down to −12 eV, or −17 for Sc 3d, In 5s and In 5p. A shell may have gaps between its marks, so its centre is a mean and needn't be a level. Weight in a distant band can pull a mark far out, and the centre too.", "Densities of states are of both spins, and are converged to about 5%, except beside narrow peaks and in dips. Those at the Fermi level are averaged over about 0.1 eV, so beside a steep edge they take in its tail.", "The rest of the states lies in shells that aren't named, such as most elements' outer s, or in no orbital, as between the atoms. Most metals' empty p shells aren't projected on, so their neighbours' counts and shares take in part of that weight.", "The d shell of Sc is wide enough to take in part of the neighbours' states, so its weight in the filled states and at the Fermi level can be too high.", "These states are calculated without spin–orbit coupling, which would split In 5p."], "values": {"filled_shells": {"Sc 3d": {"electrons_per_atom": 1.7, "centre_eV": -2.75, "lower_mark_eV": -4.3, "upper_mark_eV": -0.9}, "Rh 4d": {"electrons_per_atom": 8.5, "centre_eV": -2.65, "lower_mark_eV": -4.4, "upper_mark_eV": -1.4}, "In 5s": {"electrons_per_atom": 1.0, "centre_eV": -7.01, "lower_mark_eV": -9.2, "upper_mark_eV": -4.1}, "In 5p": {"electrons_per_atom": 2.0, "centre_eV": -4.18, "lower_mark_eV": -7.7, "upper_mark_eV": -1.4}}, "states_at_the_fermi_level_per_eV_per_atom": 0.5, "mean_states_per_eV_per_atom_in_ranges_from_the_fermi_level": {"−1.5 to 0 eV": 0.41, "−0.3 to 0 eV": 0.3, "0 to 0.3 eV": 0.54, "0 to 1.5 eV": 0.47}, "shares_at_the_fermi_level_percent": {"Rh 4d": 66, "In 5p": 19, "Sc 3d": 6, "In 5s": 2, "the rest": 7}, "states_at_the_fermi_level_per_eV_per_atom_of_its_element": {"Sc 3d": 0.3, "Rh 4d": 0.67, "In 5s": 0.021, "In 5p": 0.24}}, "structure": {"cell": {"a": 3.228, "c": 15.793}, "sites": [["Sc", "1a", 0, 0, 0], ["Rh", "1d", 0.5, 0.5, 0.5], ["Rh", "2h", 0.5, 0.5, 0.0988], ["Rh", "2h", 0.5, 0.5, 0.2999], ["In", "2g", 0, 0, 0.1993], ["In", "2g", 0, 0, 0.3998]], "relaxed_in": "r²SCAN", "starting_structure": "a calculated one from the Alexandria database"}, "ground_state": {"method": "r²SCAN", "program": "our DFT code", "energy_above_hull_meV_per_atom": 40, "magnetic_order": "none"}, "notes_on_the_results": {"notes": ["Within 1.5 eV of the Fermi level the density of states, per eV and atom and averaged over about 0.1 eV, is highest (1.48) at the lower end of that range. Within 1.5 eV of the Fermi level it is lowest (0.20) at −0.45 eV."]}, "run_times": {"this_property": ["Our DFT code, r²SCAN single point with density of states (10 atoms, 363 k-points, 2,000-point k-mesh for the density of states): 18 s on 16 vCPUs (AMD EPYC)."]}}